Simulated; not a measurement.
{"formula": "FrRuF6", "space_group": "R-3m", "property": "Mössbauer parameters", "of": {"nucleus": "99Ru"}, "method": {"name": "r²SCAN", "program": "dft", "known_error": "In our tests its isomer shifts missed 11 measured ones by 0.06 mm/s on average, of a range of 1.9."}, "notes": ["The parameters are for atoms at rest. Velocities are for the γ ray of 89.4 keV. The coupling is eQVzz, for the excited level's tabulated quadrupole moment Q of +231 mb (Stone, IAEA, INDC(NDS)-0833, 2021).", "The hyperfine field rests on the calculated magnetic order, leaves out its orbital and dipolar parts, which can be as large, and isn't given as a value. In our tests on two oxides, with parallel spins, it was 0.9 and 2.9 times the measured one.", "The isomer shift is against Ru metal, from the density at the nucleus by a straight line that is fitted to the measured shifts of 11 sites. Four of those are complex ions, which we calculated in salts of our own choice. We haven't compared this nucleus's calculated couplings with measured ones.", "The gradients are those of the magnetic state, whose order, uneven filling of the orbitals or slight distortion can give a site a gradient or an asymmetry that the structure's symmetry forbids.", "The gradient at Ru depends on how its open d shell is filled, which spin–orbit coupling, left out here, can change. In our tests on four salts of Fe with nearly degenerate d orbitals, the splittings were mostly 1.6 to 3 times too large.", "The remaining notes are on the crystal's structure and ground state.", "Nearly all the compounds of Fr from which the hull is built are copies of like elements' compounds, so a missing competing phase is likelier than usual.", "With spin–orbit coupling a gap in r²SCAN is usually too narrow, so it needn't be nearer the real one than the gap without.", "The magnetic orders were compared without spin–orbit coupling, which is strong on Ru, and can change which is lowest.", "r²SCAN can choose the wrong magnetic order, or give one to a crystal that really has none."], "caution": "The crystal's structure or ground state is in some doubt; see the notes after the results.", "structure": {"cell": {"a": 8.12, "c": 8.151}, "sites": [["Fr", "3a", 0, 0, 0], ["Ru", "3b", 0, 0, 0.5], ["F", "18h", 0.1077, 0.8923, 0.6343]], "relaxed_in": "r²SCAN", "starting_structure": "a guess, made by putting other elements into another crystal's structure, with its cell estimated from like compounds, by learned potentials and a fit to DFT's volumes"}, "values": {"sites": {"Ru": {"isomer_shift_mm_per_s": 0.08, "quadrupole_coupling_mm_per_s": -0.04, "Vzz_1e21_V_per_m2": -0.55, "asymmetry": 0, "Vzz_axis": "along c", "contact_hyperfine_field_T": null}}}, "ground_state": {"method": "r²SCAN", "program": "dft", "energy_above_hull_meV_per_atom": 0, "magnetic_order": "antiferromagnetic"}, "notes_on_the_results": {"notes": ["At Ru the calculation gives a contact hyperfine field of size 57.1 T.", "By Löwdin's projections, Ru's d orbitals hold 5.56 electrons, and dxy + dx²−y² − (dxz + dyz)/2 − dz² is 0.00, with z along the axis of Vzz. These counts move charge from anions to cations, so they compare only between sites with like neighbours, and to about 0.03 electron. A positive imbalance makes Vzz more positive, but uneven p orbitals, which aren't counted, often outweigh it.", "The remaining notes are on the crystal's structure and ground state.", "Without a U, the gap in r²SCAN of a compound with moments on an open d shell can be several times too narrow."]}, "run_times": {"this_property": ["r²SCAN single point with electric field gradients (16 atoms, 175 k-points, spin-polarised): 20 s on 16 vCPUs (Intel Xeon).", "r²SCAN single point (16 atoms, 175 k-points, spin-polarised): 9 s on 16 vCPUs (AMD EPYC).", "Together these used 7.7 vCPU-minutes."]}}